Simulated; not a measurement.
{"formula": "Ag2PbCdCl6", "space_group": "R-3", "property": "refractive index and optical absorption", "method": {"name": "r²SCAN+rVV10 by independent particles, moved to HSE06's gap, without excitons, local fields, phonons or spin–orbit coupling", "program": "dft", "known_error": "In our tests on 54 crystals with direct gaps over 1.2 eV, it missed the refractive index measured below the gap by 3% on average, while Abbe numbers were about a quarter too high, and absorption near the edge was often only half the measured."}, "notes": ["If p, d or f levels of Pb form a band edge, spin–orbit coupling mixes them, which can brighten a weak or forbidden transition, though not one that parity forbids.", "The onsets share the error of HSE06's gap. In our tests on ten halides of Tl or Pb, HSE06 without spin–orbit coupling missed the measured gap by 0.3 eV on average, either way.", "In our tests on five halides of Tl or Pb, HSE06's gap with the coupling was 0.4 to 1.0 eV narrower than the measured one.", "Coordinates of k are in the reciprocal axes of the conventional cell.", "The remaining notes are on the crystal's structure and ground state.", "r²SCAN+rVV10 puts Cu's and Ag's filled d levels too high, so such a compound's gap is typically 1 to 2 eV too narrow, and can close.", "With spin–orbit coupling a gap in r²SCAN+rVV10 is usually too narrow, so it needn't be nearer the real one than the gap without."], "caution": "Some of these results are doubtful; see the notes after them.", "values": {"refractive_index_at_long_wavelengths": 1.95, "electronic_permittivity": 3.8, "refractive_index_at_589_nm": 2.0, "refractive_index_at_589_nm_by_polarisation": {"across c": 2.0, "along c": 2.02}, "birefringence_at_long_wavelengths": 0.018, "birefringence_at_589_nm": 0.021, "abbe_number": 25, "onset_of_direct_absorption_at_1_per_μm_eV": 4.27, "onset_above_band_gap_eV": 0.23, "onset_of_direct_absorption_at_10_per_μm_eV": 4.59, "direct_absorption_at_589_nm_per_μm": 0, "efficiency_of_an_ideal_solar_cell_0.5_μm_thick_by_direct_absorption_percent": 0.0}, "structure": {"cell": {"a": 6.784, "c": 19.653}, "sites": [["Ag", "6c", 0, 0, 0.1802], ["Pb", "3a", 0, 0, 0], ["Cd", "3b", 0, 0, 0.5], ["Cl", "18f", 0.009, 0.323, 0.5761]], "relaxed_in": "r²SCAN+rVV10", "starting_structure": "a calculated one from the Alexandria database"}, "ground_state": {"method": "r²SCAN+rVV10", "program": "dft", "energy_above_hull_meV_per_atom": 45, "magnetic_order": "none"}, "notes_on_the_results": {"notes": ["Every transition is moved up by 0.94 eV, which makes the least direct gap 4.23 eV, as in HSE06. The band gap in HSE06 is 4.04 eV, and without phonons nothing is absorbed between the two.", "The transition across r²SCAN+rVV10's least direct gap, at the zone-boundary point k = (0, 0, 1.5), is forbidden or nearly so: its Kane energy 2|p|²/m is under 0.01 eV. The first transition at that point whose mean Kane energy is 1 eV or more lies 0.84 eV higher.", "The polarisations' onsets lie close together: their spread, from where one reaches 1 per μm to where all do, is 0.02 eV.", "Up to 11 eV, the mean ε₂, smoothed by 0.1 eV, has peaks of 3.5 at 5.5 eV, 4.5 at 6.6 eV and 3.9 at 8.8 eV.", "Spin–orbit coupling, which is left out, narrows the least direct gap by 0.32 eV, and may move the onsets by as much.", "The remaining notes are on the crystal's structure and ground state.", "The crystal's relaxation began in space group P1 with 10 atoms in the primitive cell, and ended within 0.03 Å of the higher symmetry of space group R-3."]}, "run_times": {"this_property": ["HSE06 single point with band energies (10 atoms, 3×3×3 k-mesh, bands at 10 k-points): 54 s on 16 vCPUs (Intel Xeon).", "r²SCAN+rVV10 single point with independent-particle optics (10 atoms, 4×4×4 k-mesh, 105 bands, k·p interpolation between the k-points): 86 s on 4 vCPUs (Intel Xeon).", "r²SCAN+rVV10 single point with independent-particle optics (10 atoms, 4×4×4 k-mesh, 1 k-point for the optics, 21 empty bands): 68 s on 4 vCPUs (Intel Xeon).", "Together these used 25 vCPU-minutes."]}}